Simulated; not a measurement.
{"formula": "Sc2TaGe2", "space_group": "P4/mbm", "property": "orbital make-up of the electronic states", "method": {"name": "r²SCAN, with Löwdin's projections of the states", "program": "our DFT code", "known_error": "In our tests on 61 crystals, our DFT code and VASP agreed within 0.05 eV on a centre and 1 point on a share nine times in ten, but another choice of orbitals often changes a share by 10 to 60% of itself, and typically moves a centre by 0.1 eV, or by 0.3 for an early metal's d and 0.7 for a metal's p."}, "notes": ["Our DFT code projects the states on free atoms' orbitals, made orthogonal by Löwdin's method, and our own script averages over energy, so counts and shares are approximate.", "A shell's centre is the mean energy of the middle 80% of its filled states, over all its element's atoms, and its marks are the means around their 10% and 90% points. Its count includes its share of the bonds, so a formally empty shell has one too.", "Energies are from the Fermi level, and states are counted down to −17 eV. A shell may have gaps between its marks, so its centre is a mean and needn't be a level. Weight in a distant band can pull a mark far out, and the centre too.", "Densities of states are of both spins, and are converged to about 5%, except beside narrow peaks and in dips. Those at the Fermi level are averaged over about 0.1 eV, so beside a steep edge they take in its tail.", "The rest of the states lies in shells that aren't named, such as most elements' outer s, or in no orbital, as between the atoms. Most metals' empty p shells aren't projected on, so their neighbours' counts and shares take in part of that weight.", "The d shell of Sc is wide enough to take in part of the neighbours' states, so its weight in the filled states and at the Fermi level can be too high.", "These states are calculated without spin–orbit coupling, which would split Ta 5d.", "The remaining notes are on the crystal's structure and ground state.", "The magnetic orders were compared without spin–orbit coupling, which is strong on Ta, and can change which is lowest."], "caution": "The crystal's structure or ground state is in some doubt; see the notes after the results.", "values": {"filled_shells": {"Sc 3d": {"electrons_per_atom": 1.9, "centre_eV": -1.79, "lower_mark_eV": -6.0, "upper_mark_eV": -0.4}, "Ta 5d": {"electrons_per_atom": 4.0, "centre_eV": -1.56, "lower_mark_eV": -4.7, "upper_mark_eV": -0.4}, "Ge 4s": {"electrons_per_atom": 1.3, "centre_eV": -8.91, "lower_mark_eV": -10.4, "upper_mark_eV": -5.7}, "Ge 4p": {"electrons_per_atom": 3.2, "centre_eV": -2.83, "lower_mark_eV": -5.4, "upper_mark_eV": -1.0}}, "states_at_the_fermi_level_per_eV_per_atom": 0.35, "mean_states_per_eV_per_atom_in_ranges_from_the_fermi_level": {"−1.5 to 0 eV": 0.73, "−0.3 to 0 eV": 0.44, "0 to 0.3 eV": 0.48, "0 to 1.5 eV": 0.46}, "shares_at_the_fermi_level_percent": {"Sc 3d": 43, "Ta 5d": 39, "Ge 4p": 12, "the rest": 5}, "states_at_the_fermi_level_per_eV_per_atom_of_its_element": {"Sc 3d": 0.37, "Ta 5d": 0.68, "Ge 4s": 0.003, "Ge 4p": 0.1}}, "structure": {"cell": {"a": 6.965, "c": 3.832}, "sites": [["Sc", "4g", 0.1725, 0.6725, 0], ["Ta", "2b", 0, 0, 0.5], ["Ge", "4h", 0.367, 0.867, 0.5]], "relaxed_in": "r²SCAN", "starting_structure": "a calculated one from the Alexandria database"}, "ground_state": {"method": "r²SCAN", "program": "our DFT code", "energy_above_hull_meV_per_atom": 101, "magnetic_order": "antiferromagnetic"}, "notes_on_the_results": {"notes": ["Within 1.5 eV of the Fermi level the density of states, per eV and atom and averaged over about 0.1 eV, is highest (1.22) at −1.00 eV. It stays above half of that from −1.18 to −0.28 eV. Within 1.5 eV of the Fermi level it is lowest (0.24) at +1.20 eV.", "The remaining notes are on the crystal's structure and ground state.", "Only some starts reach its moments, and DFT often gives such a metal moments that the real one lacks, so this one's may not be real."]}, "run_times": {"this_property": ["Our DFT code, r²SCAN single point with density of states (20 atoms, 5×5×5 k-mesh, 900-point k-mesh for the density of states, spin-polarised): 58 s on 16 vCPUs (AMD EPYC)."]}}